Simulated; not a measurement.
{"formula": "LiAsF6", "space_group": "R-3", "property": "lattice thermal conductivity", "of": {"temperature_K": 300}, "method": {"name": "the phonons' Boltzmann equation with three-phonon, four-phonon and isotope scattering, and wave-like tunnelling between branches, on forces from r²SCAN", "program": "The DFT code, phono3py 4.13 and FourPhonon 1.3, with our own scripts for the force constants", "known_error": "In our test of r²SCAN near 300 K on 7 crystals with such strongly damped phonons, it was typically a factor of 1.4 from the measured value, and mostly too low."}, "notes": ["The crystal is taken as perfectly ordered, and any mixing of its elements on one kind of site, as in a solid solution, would usually lower the conductivity, and greatly if their masses differ widely.", "The conductivity is a mean over directions, for the perfect lattice as it is at 0 K, whether or not that survives to this temperature.", "The force constants were fitted to the forces in 170 randomly displaced supercells, with Born charges found by perturbation theory with r²SCAN.", "The strongest bonds set the cubic forces' share, which says little of a loosely held atom.", "The carriers' medians are weighted by the heat that each mode carries, and that of the free path needn't be the product of the other two. These medians follow whichever modes still carry the heat, so more scattering can raise them.", "Branches are counted from the lowest at each wavevector.", "The phonons' mesh has 1,089 wavevectors, and a listed mode's share of the heat is that of all its equivalent wavevectors together. The modes nearest Γ also stand for the longer waves that the mesh misses, so their shares, and those of the lowest frequencies, depend on the mesh. The four-phonon rates are sampled at random, so the lifetime and share of a mode that is scattered mostly that way can be far off.", "Tunnelling between branches is in the conductivity, and is left out of the shares of the heat and of the medians.", "The grains' walls are taken to scatter every phonon. The values by axis within one grain have the bulk crystal's tunnelling.", "Wavevectors q are in the reciprocal axes of the conventional cell.", "The remaining notes are on the crystal's structure and ground state.", "The gap of a halide in r²SCAN is typically 25 to 35% too narrow, by our tests."], "caution": "Some of these results are doubtful; see the notes after them.", "values": {"conductivity_W_per_m_K": 1.9, "conductivity_by_axis_W_per_m_K": {"a": 1.9, "b": 1.9, "c": 2.1}, "isotopically_pure_conductivity_W_per_m_K": 1.9, "conductivity_in_100_nm_grains_W_per_m_K": 1.7, "conductivity_by_axis_within_one_100_nm_grain_W_per_m_K": {"a": 1.7, "b": 1.7, "c": 1.9}, "frequency_below_which_heat_is_carried_in_100_nm_grains_cm-1": {"50%": 64, "90%": 244}, "percent_of_heat_by_the_lowest_three_branches_in_100_nm_grains": 87, "lattice_thermal_diffusivity_mm2_per_s": 0.7, "isochoric_heat_capacity_MJ_per_m3_K": 2.77, "heat_carriers": {"median_free_path_nm": 8.6, "median_speed_km_per_s": 2.0, "median_lifetime_ps": 4.3, "percent_of_heat_capacity_that_carries_half_the_heat": 2.4}, "frequency_below_which_heat_is_carried_cm-1": {"50%": 62, "90%": 118}, "percent_of_heat_by_frequency_cm-1": {"0 to 50": 35, "50 to 100": 54, "100 to 150": 2, "150 to 200": 0, "200 to 250": 1, "250 to 300": 1, "300 to 350": 1, "350 to 400": 2, "over 400": 5}, "percent_of_heat_by_branch": {"1": 36, "2": 29, "3": 23, "4": 1, "5": 0, "6": 1, "7 to 24": 10}, "modes_that_carry_the_most_heat": [{"branch": 1, "at": "q = (1/11, 0, 0)", "equivalent_wavevectors": 6, "frequency_cm-1": 17, "speed_km_per_s": 2.6, "lifetime_ps": 23, "percent_of_heat": 3.7}, {"branch": 3, "at": "q = (0, 0, 1/3)", "equivalent_wavevectors": 2, "frequency_cm-1": 37, "speed_km_per_s": 4.2, "lifetime_ps": 16, "percent_of_heat": 3.1}, {"branch": 3, "at": "q = (1/11, 0, 0)", "equivalent_wavevectors": 6, "frequency_cm-1": 25, "speed_km_per_s": 3.7, "lifetime_ps": 7.2, "percent_of_heat": 2.4}, {"branch": 2, "at": "q = (1/11, 0, 0)", "equivalent_wavevectors": 6, "frequency_cm-1": 18, "speed_km_per_s": 3.0, "lifetime_ps": 10, "percent_of_heat": 2.2}, {"branch": 1, "at": "q = (1/11, 0, 1/3)", "equivalent_wavevectors": 6, "frequency_cm-1": 23, "speed_km_per_s": 2.1, "lifetime_ps": 16, "percent_of_heat": 1.8}, {"branch": 3, "at": "q = (1/11, 0, 1/3)", "equivalent_wavevectors": 6, "frequency_cm-1": 44, "speed_km_per_s": 3.8, "lifetime_ps": 4.8, "percent_of_heat": 1.7}, {"branch": 1, "at": "q = (0, 1/11, 1/3)", "equivalent_wavevectors": 6, "frequency_cm-1": 24, "speed_km_per_s": 2.2, "lifetime_ps": 12, "percent_of_heat": 1.5}, {"branch": 1, "at": "q = (1/11, 1/11, 0)", "equivalent_wavevectors": 6, "frequency_cm-1": 27, "speed_km_per_s": 2.1, "lifetime_ps": 12, "percent_of_heat": 1.1}], "heat_capacity_weighted_anharmonic_linewidth_percent_of_frequency": 7.0, "that_linewidth_without_four_phonon_scattering_percent": 3.4, "cubic_forces_at_classical_thermal_displacements_percent_of_harmonic": 15, "four_phonon_percent_of_heat_carrying_phonons_scattering": 30, "tunnelling_percent_of_conductivity": 16}, "structure": {"cell": {"a": 4.943, "c": 13.069}, "sites": [["Li", "3a", 0, 0, 0], ["As", "3b", 0, 0, 0.5], ["F", "18f", 0.0289, 0.4009, 0.2435]], "relaxed_in": "r²SCAN", "starting_structure": "a calculated one from the Materials Project"}, "ground_state": {"method": "r²SCAN", "program": "dft", "energy_above_hull_meV_per_atom": 0, "magnetic_order": "none"}, "notes_on_the_results": {"notes": ["The conductivity would be 58% higher without four-phonon scattering, and 1% lower in the relaxation-time approximation.", "Our own correction for the longest sound waves, which phono3py's mesh samples poorly, gives 7% of the conductivity.", "Tunnelling isn't calculated again for the mean values without four-phonon scattering, with one isotope of each element and in grains, but is held at 0.32 W/(m K).", "By the fitted force constants, the lowest optical mode at Γ is 106 cm⁻¹, with 100% of its kinetic energy on F; and the lowest mode of the waves that double the cell, at q = (0, 1/2, 1), is 70 cm⁻¹, moving the atoms mostly perpendicular to c, with 56% of its kinetic energy on F and 41% on As.", "At 300 K its phonons are strongly damped. Heat then also shifts their frequencies, which is left out, and can change the value by a third or more.", "A separate calculation of its harmonic spectrum, by frozen waves, found no imaginary mode at its own wavevectors."]}, "run_times": {"this_property": ["Drawing of randomly displaced supercells: 1 s on 4 vCPUs (AMD EPYC).", "r²SCAN single point, 174 runs: from 7 s (24 atoms, 12 k-points) to 22 s (40 atoms, 12 k-points) on 4 vCPUs, summing to 37 min.", "r²SCAN DFPT permittivity and Born charges with their ground state (8 atoms, 100 k-points, further k-points of its own for the field's response): 10 s on 4 vCPUs (AMD EPYC).", "phono3py and FourPhonon, phonon Boltzmann transport with three-phonon scattering and randomly sampled four-phonon processes, after a fit of force constants to given forces (8 atoms, 1,089 three-phonon q-points): 2.9 min on 16 vCPUs (Intel Xeon).", "Together these used 3.2 vCPU-hours."]}}